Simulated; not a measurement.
{"formula": "Pb2MnWO6", "space_group": "Fm-3m", "property": "dielectric response", "method": {"name": "r²SCAN+U (U = 1.7 eV on Mn and 3 eV on W) finite displacements for the vibrations and the Born charges, by forces and Berry phases, and HSE06 perturbation theory for the electronic permittivity, at 0 K, in its magnetic order and averaged over that order's domains", "program": "dft", "known_error": "In our tests of this method on magnetic insulators in which HSE06 gave a value, most of them with a U, the electronic permittivity was typically 5% from the measured one (12 crystals, whose mean errors reached 10%), and the static one typically 7% (15, many measured at room temperature, whose mean errors reached 21%)."}, "notes": ["Perturbation theory here doesn't take r²SCAN with spin, so the electronic permittivity is HSE06's, on the same structure.", "The indices and the reflectance, at normal incidence, hold well below the gap and above the vibrations, and the polarisability is by Clausius and Mossotti's relation.", "Tensors have x along a and y in the plane of a and b, and a Born tensor is that of the atom at its site's listed position, with a row for each direction of the field.", "The listed frequencies are harmonic, at Γ and transverse, with each degenerate set given once, and a negative one is imaginary. Stability away from Γ wasn't calculated.", "The values leave out spin–orbit coupling.", "The remaining notes are on the crystal's structure and ground state.", "A real form can lie above another if it is made at high pressure or temperature. DFT can also misrank two forms, as r²SCAN puts rutile above anatase, and hcp Co above bcc.", "In our tests on oxides, the gap in r²SCAN with a U missed measured ones by 0.5 eV on average, and was about as often too wide as too narrow.", "With spin–orbit coupling a gap in r²SCAN+U is usually too narrow, so it needn't be nearer the real one than the gap without.", "r²SCAN+U can choose the wrong magnetic order, or give one to a crystal that really has none."], "caution": "The crystal's structure or ground state is in some doubt; see the notes after the results.", "values": {"static_permittivity": null, "electronic_permittivity": 5.92, "ionic_permittivity": null, "refractive_index": 2.43, "principal_refractive_indices": [2.434, 2.434, 2.434], "birefringence": 0.0, "reflectance_below_the_gap": 0.174, "electronic_polarisability_Å3_per_formula_unit": 19.7, "static_permittivity_tensor": null, "electronic_permittivity_tensor": [[5.92, 0, 0], [0, 5.92, 0], [0, 0, 5.92]], "born_charges_e": [{"site": "Pb", "mean": 3.84}, {"site": "Mn", "mean": 3.06}, {"site": "W", "mean": 7.43}, {"site": "O", "mean": -3.03, "tensor": [[-4.34, 0, 0], [0, -2.37, 0], [0, 0, -2.37]]}], "infrared_active_frequencies_cm-1": [-108, 165, 256, 600], "permittivity_that_each_adds": null, "other_optical_frequencies_cm-1": [-169, 13, 126, 368, 590, 844], "highest_polar_longitudinal_frequency_cm-1": 711}, "structure": {"cell": {"a": 8.101}, "sites": [["Pb", "8c", 0.25, 0.25, 0.25], ["Mn", "4a", 0, 0, 0], ["W", "4b", 0.5, 0.5, 0.5], ["O", "24e", 0.2633, 0, 0]], "relaxed_in": "r²SCAN+U (U = 1.7 eV on Mn and 3 eV on W)", "starting_structure": "a calculated one from the Materials Project"}, "ground_state": {"method": "r²SCAN+U", "program": "dft", "energy_above_hull_meV_per_atom": 44, "magnetic_order": "antiferromagnetic"}, "notes_on_the_results": {"notes": ["The static permittivity is too unsure to count as a result. A vibration at Γ is imaginary, at 169i cm⁻¹, so in r²SCAN+U the crystal would distort, unless zero-point motion or heat holds it. The ions' response holds only at a minimum. Moving the atoms along the vibration at 169i cm⁻¹ would lower the space group to I4/m, R-3 or C2/m, or further, depending on how its components are combined. From the electrons and the real vibrations alone, the static permittivity would be 23.0. That leaves out a polar vibration that came out imaginary or at zero, so a real crystal's value may be far higher for a field along that vibration's dipole.", "The lowest optical vibration's kinetic energy is 100% O, and the highest one's 100% O.", "The structure's symmetry forbids piezoelectricity.", "For comparison, the crystal was relaxed again and calculated wholly in PBEsol, with a U of 3.9 eV on Mn and 6.2 eV on W. Its volume there is 0.7% larger, and its space group is R-3m. Its gap on the k-mesh is then 1.85 eV. That gives a mean electronic permittivity of 6.68 and no firm static one, with the lowest vibration at 150i cm⁻¹. That relaxation, and any run in PBEsol with phonons or Berry phases, count in this record's times, but not in its values.", "The remaining notes are on the crystal's structure and ground state.", "The crystal lies 44 meV per atom above another structure of this formula, one from the Materials Project in space group Pnma."]}, "run_times": {"this_property": ["r²SCAN+U finite-difference Γ-point phonons with their ground state (20 atoms, 64 k-points, spin-polarised): 2.1 min on 16 vCPUs (AMD EPYC).", "r²SCAN+U single point with Berry-phase polarisation, 9 runs (20 atoms, 5×5×5 k-mesh, spin-polarised): 12 to 35 s each on 16 vCPUs (AMD EPYC), summing to 3.9 min.", "HSE06 single point (20 atoms, 25 k-points, spin-polarised): 29 s on 16 vCPUs (AMD EPYC).", "HSE06 DFPT permittivity and Born charges with their ground state (20 atoms, 25 k-points, further k-points of its own for the field's response, spin-polarised): 3.2 min on 32 vCPUs (AMD EPYC).", "PBEsol+U single point, 2 runs (20 atoms, spin-polarised): 12 s (32 k-points) and 29 s (196 k-points) on 4 vCPUs (AMD EPYC).", "PBEsol+U relaxation (20 atoms, 32 k-points, spin-polarised, 9 steps): 33 s on 4 vCPUs (AMD EPYC).", "PBEsol+U single point with band energies, 3 runs (20 atoms, 196 k-points, spin-polarised): from 12 s (bands at 12 k-points) to 15 s (bands at 47 k-points) on 16 vCPUs (AMD EPYC), summing to 41 s.", "PBEsol+U DFPT Γ-point phonons, permittivity and Born charges with their ground state (20 atoms, 64 k-points, further k-points of its own for the field's response, spin-polarised): 2.0 min on 16 vCPUs (AMD EPYC).", "Together these used 4.3 vCPU-hours."]}}